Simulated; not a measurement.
{"formula": "Cs3CdMn2Cl9", "space_group": "P-3m1", "property": "electric field gradients and quadrupole couplings", "method": {"name": "r²SCAN+U+rVV10 (U = 1.7 eV on Mn)", "program": "dft", "known_error": "In our tests on 74 crystals, none a known magnet or with a U, 83 quadrupole couplings lay typically 10% from the measured ones, but small ones can be far off, and in four salts with nearly degenerate d orbitals Fe's Mössbauer splittings were mostly 1.6 to 3 times too large."}, "notes": ["The gradients are for atoms at rest. Vzz is the tensor's principal value of largest size. A coupling is the size of eQVzz/h, for the isotope's tabulated quadrupole moment Q (Stone, IAEA, INDC(NDS)-0833, 2021). A site's number counts its element's sites in the structure's order.", "The gradients are those of the magnetic state, whose order, uneven filling of the orbitals or slight distortion can give a site a gradient or an asymmetry that the structure's symmetry forbids. Where it makes a site's atoms differ, the largest is given. An NQR line leaves out the hyperfine field of that order, which would split it.", "The remaining notes are on the crystal's structure and ground state.", "In our tests on five chlorides and bromides, the gap in r²SCAN with a U was up to 1.5 eV too narrow.", "r²SCAN+U+rVV10 can choose the wrong magnetic order, or give one to a crystal that really has none."], "values": {"sites": {"Cs1": {"Vzz_1e21_V_per_m2": 0.145, "asymmetry": 0.0, "isotope": "133Cs", "quadrupole_coupling_size_MHz": 0.012, "highest_NQR_line_MHz": 0.003}, "Cs2": {"Vzz_1e21_V_per_m2": -0.069, "asymmetry": 0.0, "isotope": "133Cs", "quadrupole_coupling_size_MHz": 0.0057, "highest_NQR_line_MHz": 0.0012}, "Cd": {"Vzz_1e21_V_per_m2": -0.151, "asymmetry": 0.0}, "Mn": {"Vzz_1e21_V_per_m2": 0.053, "asymmetry": 0.0, "isotope": "55Mn", "quadrupole_coupling_size_MHz": 0.422, "highest_NQR_line_MHz": 0.127}, "Cl1": {"Vzz_1e21_V_per_m2": 10.4, "asymmetry": 0.0, "Vzz_axis": "towards a neighbouring Mn", "isotope": "35Cl", "quadrupole_coupling_size_MHz": 20.6, "highest_NQR_line_MHz": 10.3}, "Cl2": {"Vzz_1e21_V_per_m2": 11.5, "asymmetry": 0.0, "Vzz_axis": "along its bonds to Cd and Mn", "isotope": "35Cl", "quadrupole_coupling_size_MHz": 22.7, "highest_NQR_line_MHz": 11.3}}}, "structure": {"cell": {"a": 7.257, "c": 8.889}, "sites": [["Cs", "1a", 0, 0, 0], ["Cs", "2d", "1/3", "2/3", 0.3342], ["Cd", "1b", 0, 0, 0.5], ["Mn", "2d", "1/3", "2/3", 0.8372], ["Cl", "3e", 0.5, 0, 0], ["Cl", "6i", 0.1697, 0.8303, 0.6706]], "relaxed_in": "r²SCAN+U+rVV10 (U = 1.7 eV on Mn)", "starting_structure": "a calculated one from the Alexandria database"}, "ground_state": {"method": "r²SCAN+U+rVV10", "program": "dft", "energy_above_hull_meV_per_atom": 3, "magnetic_order": "antiferromagnetic"}, "notes_on_the_results": {"notes": ["By Löwdin's projections, Cl1's p orbital along the axis of Vzz holds 1.80 electrons, and the two across it 1.89 each on average; Cl2's p orbital along the axis of Vzz holds 1.80 electrons, and the two across it 1.89 each on average. These counts move charge from anions to cations, so they compare only between sites with like neighbours, and to about 0.03 electron. In our tests an imbalance of under 0.2 electron followed the gradient poorly."]}, "run_times": {"this_property": ["r²SCAN+U+rVV10 single point with electric field gradients (15 atoms, 5×5×5 k-mesh, spin-polarised): 44 s on 16 vCPUs (Intel Xeon).", "r²SCAN+U+rVV10 single point (15 atoms, 5×5×5 k-mesh, spin-polarised): 42 s on 16 vCPUs (Intel Xeon).", "Together these used 23 vCPU-minutes."]}}